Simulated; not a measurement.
{"formula": "Ag6(AsF6)F6", "space_group": "R-3", "property": "plasma frequency and Fermi velocity", "method": {"name": "r²SCAN", "program": "The DFT code and BoltzTraP2 26.3.1", "known_error": "In our tests on 28 metals, its plasma frequencies missed the measured ones by 13% in the median and were mostly too high, most of all in the magnets Fe and FeSn, at 1.7 and 2.6 times the measured."}, "notes": ["BoltzTraP2 interpolated the bands from 376 irreducible k-points. The sums over the Fermi surface are at 300 K, without spin–orbit coupling. The plasma frequency is Drude's, unscreened. All electrons are taken to have one mean free path λ, which isn't calculated. Correlations that make electrons heavier are left out.", "These are the figures of the magnetic order that is given, and can change much with that order.", "The remaining notes are on the crystal's structure and ground state.", "Without a U, r²SCAN can turn an insulating oxide or halide with moments into a metal.", "r²SCAN can give a metal moments that are too large, or that the real one lacks, and can choose the wrong order."], "caution": "The crystal's structure or ground state is in some doubt; see the notes after the results.", "structure": {"cell": {"a": 10.173, "c": 9.873}, "sites": [["Ag", "18f", 0.0333, 0.2406, 0.6414], ["As", "3a", 0, 0, 0], ["F", "18f", 0.0171, 0.2323, 0.3939], ["F", "18f", 0.0594, 0.1603, 0.8982]], "relaxed_in": "r²SCAN", "starting_structure": "a calculated one from the Open Quantum Materials Database"}, "values": {"plasma_frequency_eV": 0.43, "rms_fermi_velocity_1e5_m_per_s": 0.59, "resistivity_times_mean_free_path_1e-16_ohm_m2": 164, "lowest_plasma_frequency_eV": 0.29, "highest_plasma_frequency_eV": 0.49, "resistivity_times_mean_free_path_along_best_axis_1e-16_ohm_m2": 130, "resistivity_times_mean_free_path_along_worst_axis_1e-16_ohm_m2": 345, "spin_polarisation_of_current_percent": -99}, "ground_state": {"method": "r²SCAN", "program": "dft", "energy_above_hull_meV_per_atom": 32, "magnetic_order": "ferromagnetic", "kind_of_order_is_decided_in_this_method": false}, "notes_on_the_results": {"notes": ["The plasma frequency is 0.49 eV in the ab plane and 0.29 along c, with a root mean square of 0.43.", "The resistivity times λ is 130 × 10⁻¹⁶ Ω m² in the ab plane and 345 along c, with a harmonic mean of 164.", "The mean plasma frequency is 0.03 eV for the majority spin and 0.43 eV for the minority spin, which add in squares. In these sums the two spins have 0.00 and 0.32 states per eV and atom. With one relaxation time, the current's spin polarisation is 99%, in favour of the minority spin.", "The remaining notes are on the crystal's structure and ground state.", "The magnetic order is undecided, since a rougher run with opposed spins, which are slight within the atomic spheres, ended near or below parallel spins and wasn't followed up.", "The ground state's Fermi level lies about 0.2 eV below a gap of about 1.2 eV, with 1 hole between them for every 19 atoms."]}, "run_times": {"this_property": ["r²SCAN single point with band energies, 5 runs (19 atoms, 320 k-points, spin-polarised): from 30 s (bands at 50 k-points) to 85 s (bands at 376 k-points) on 16 vCPUs (AMD EPYC), summing to 5.0 min.", "BoltzTraP2, band interpolation and Boltzmann transport, 3 runs (19 atoms, 8 bands): from 3 s (138 irreducible k-points) to 4 s (376 irreducible k-points) on 4 vCPUs (Intel Xeon), summing to 11 s.", "Together these used 82 vCPU-minutes."]}}